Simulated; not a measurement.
{"formula": "KPdBrF2", "space_group": "Cmcm", "property": "band gap", "method": {"name": "HSE06, without phonons or spin–orbit coupling", "program": "dft", "known_error": "In our tests HSE06 closed several narrow gaps, of up to 0.3 eV, and an optical one of 0.75 eV. A zero can also be false where the real crystal has a lower symmetry."}, "notes": ["The calculation keeps the crystal's symmetry, so it could miss a gap that needs orbitals or charges to order, or atoms to pair."], "caution": "The crystal's structure or ground state is in some doubt; see the notes after the results.", "values": {"band_gap_eV": 0.0}, "structure": {"cell": {"a": 3.843, "b": 13.061, "c": 7.468}, "sites": [["K", "4c", 0, 0.2684, 0.25], ["Pd", "4a", 0, 0, 0], ["Br", "4c", 0, 0.5226, 0.25], ["F", "8f", 0, 0.1507, 0.5397]], "relaxed_in": "r²SCAN", "starting_structure": "a calculated one from the Alexandria database"}, "ground_state": {"method": "r²SCAN", "program": "dft", "energy_above_hull_meV_per_atom": 40, "band_gap_eV": 0.0, "magnetic_order": "none"}, "notes_on_the_results": {"notes": ["The valence and conduction bands overlap, by at least 0.21 eV.", "The remaining notes are on the crystal's structure and ground state.", "In our runs, under 1% of the halogen-rich crystals that began from a measured structure were metals without moments. So the real crystal may distort, split its valences or take moments, and have a gap, though HSE06 seldom opened one in such a metal's own structure."]}, "run_times": {"this_property": ["HSE06 single point with band energies (10 atoms, 80 k-points, bands at 12 k-points): 38 s on 16 vCPUs (Intel Xeon).", "HSE06 single point (10 atoms, 80 k-points): 30 s on 16 vCPUs (Intel Xeon).", "Together these used 18 vCPU-minutes."]}}